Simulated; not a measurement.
{"formula": "Zr2Mn4Ga3C3", "space_group": "C2/c", "property": "orbital make-up of the electronic states", "method": {"name": "r²SCAN, with Löwdin's projections of the states", "program": "our DFT code", "known_error": "In our tests on 61 crystals, our DFT code and VASP agreed within 0.05 eV on a centre and 1 point on a share nine times in ten, but another choice of orbitals often changes a share by 10 to 60% of itself, and typically moves a centre by 0.1 eV, or by 0.3 for an early metal's d and 0.7 for a metal's p."}, "notes": ["Our DFT code projects the states on free atoms' orbitals, made orthogonal by Löwdin's method, and our own script averages over energy, so counts and shares are approximate.", "A shell's centre is the mean energy of the middle 80% of its filled states, over all its element's atoms, and its marks are the means around their 10% and 90% points. Its count includes its share of the bonds, so a formally empty shell has one too.", "Energies are from the Fermi level, and states are counted down to −12 eV, or −17 for Zr 4d, Ga 4s, Ga 4p and C 2p. A shell may have gaps between its marks, so its centre is a mean and needn't be a level. Weight in a distant band can pull a mark far out, and the centre too.", "Densities of states are of both spins, and are converged to about 5%, except beside narrow peaks and in dips. Those at the Fermi level are averaged over about 0.1 eV, so beside a steep edge they take in its tail.", "The rest of the states lies in shells that aren't named, such as most elements' outer s, or in no orbital, as between the atoms. Most metals' empty p shells aren't projected on, so their neighbours' counts and shares take in part of that weight.", "The remaining notes are on the crystal's structure and ground state.", "r²SCAN can give a metal moments that are too large, or that the real one lacks, and can choose the wrong order."], "values": {"filled_shells": {"Zr 4d": {"electrons_per_atom": 3.0, "centre_eV": -2.95, "lower_mark_eV": null, "upper_mark_eV": -0.4}, "Mn 3d": {"electrons_per_atom": 5.7, "centre_eV": -2.65, "lower_mark_eV": -5.3, "upper_mark_eV": -0.6}, "Ga 4s": {"electrons_per_atom": 1.0, "centre_eV": -7.36, "lower_mark_eV": -10.1, "upper_mark_eV": -3.3}, "Ga 4p": {"electrons_per_atom": 2.4, "centre_eV": -3.8, "lower_mark_eV": null, "upper_mark_eV": -1.1}, "C 2p": {"electrons_per_atom": 3.4, "centre_eV": -4.28, "lower_mark_eV": -6.0, "upper_mark_eV": -1.6}}, "states_at_the_fermi_level_per_eV_per_atom": 0.34, "mean_states_per_eV_per_atom_in_ranges_from_the_fermi_level": {"−1.5 to 0 eV": 0.61, "−0.3 to 0 eV": 0.47, "0 to 0.3 eV": 0.28, "0 to 1.5 eV": 0.4}, "shares_at_the_fermi_level_percent": {"Mn 3d": 56, "Zr 4d": 21, "Ga 4p": 9, "C 2p": 8, "Ga 4s": 2, "the rest": 5}, "states_at_the_fermi_level_per_eV_per_atom_of_its_element": {"Zr 4d": 0.43, "Mn 3d": 0.57, "Ga 4s": 0.025, "Ga 4p": 0.12, "C 2p": 0.11}}, "structure": {"cell": {"a": 9.064, "b": 5.243, "c": 13.119, "beta": 103.17}, "sites": [["Zr", "8f", 0.0446, 0.0856, 0.8876], ["Mn", "8f", 0.1079, 0.411, 0.0773], ["Mn", "8f", 0.2238, 0.4152, 0.422], ["Ga", "4e", 0, 0.4339, 0.25], ["Ga", "8f", 0.2421, 0.1564, 0.2498], ["C", "4c", 0.25, 0.25, 0], ["C", "8f", 0.0871, 0.2548, 0.501]], "relaxed_in": "r²SCAN", "starting_structure": "a calculated one from the Open Quantum Materials Database"}, "ground_state": {"method": "r²SCAN", "program": "our DFT code", "energy_above_hull_meV_per_atom": 40, "magnetic_order": "antiferromagnetic"}, "notes_on_the_results": {"notes": ["Part of Zr 4d lies far down, among the s bands, which pull its lower mark down to −8.4 eV, so that isn't given as a value.", "Part of Ga 4p lies far down, among the s bands, which pull its lower mark down to −8.5 eV, so that isn't given as a value.", "Within 1.5 eV of the Fermi level the density of states, per eV and atom and averaged over about 0.1 eV, is highest (0.76) at −0.85 eV. Within 1.5 eV of the Fermi level it is lowest (0.26) at +0.25 eV.", "The remaining notes are on the crystal's structure and ground state.", "Against the structure on which the magnetic orders were first compared, the lowest one's relaxation shifts atoms by up to 0.05 Å."]}, "run_times": {"this_property": ["Our DFT code, r²SCAN single point with density of states (48 atoms, 84 k-points, 624-point k-mesh for the density of states, spin-polarised): 9.0 min on 16 vCPUs (AMD EPYC)."]}}